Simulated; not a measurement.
{"formula": "EuIrGe3", "space_group": "I4mm", "property": "relaxed structure and ground state", "method": {"name": "r²SCAN0", "program": "dft", "in_general": "The crystal is relaxed with density functional theory in a plane-wave PAW code, using r²SCAN0, a hybrid of r²SCAN with a quarter of exact exchange, with spin. DFT starts from a learned potential's guess (PET-MAD or PET-OMat) where that lies near the starting structure, and from the starting structure too where the guess goes far. A few collinear magnetic orders are tried wherever a moment survives, and the relaxation keeps the starting symmetry unless such an order lowers it. All this is at 0 K, for perfectly ordered crystals, without zero-point energy, spin–orbit coupling, a Hubbard U or long-range dispersion forces. Here r²SCAN relaxes each crystal first and searches its magnetic orders. r²SCAN0 then relaxes it again on a coarser k-mesh, and its energy is corrected to the usual mesh by the change that r²SCAN shows between the two. In HSE06, where we tested it, that leaves an error of about 2 meV per atom in an insulator, and up to 20 in a metal. Where both functionals give a crystal no moments and a gap of over 0.15 eV, and r²SCAN shows that the coarser mesh displaces its structure, that is corrected in the same way."}, "notes": ["Eu's 4f electrons are in the valence. Functionals often place such levels poorly, and we haven't tested r²SCAN0 on them.", "r²SCAN0 began from r²SCAN's result, and ran on a coarser k-mesh. Its energy is corrected to the usual mesh by the change that r²SCAN shows between the two, which in a metal leaves it uncertain by 5 to 20 meV per atom."], "structure": {"cell": {"a": 4.431, "c": 9.989}, "sites": [["Eu", "2a", 0, 0, 0], ["Ir", "2a", 0, 0, 0.3479], ["Ge", "2a", 0, 0, 0.585], ["Ge", "4b", 0, 0.5, 0.2454]], "relaxed_in": "r²SCAN0", "starting_structure": "a calculated one from the Materials Project", "before_relaxation": {"space_group": "I4mm", "cell": {"a": 4.472, "c": 10.135}, "sites": [["Eu", "2a", 0, 0, 0], ["Ir", "2a", 0, 0, 0.3474], ["Ge", "2a", 0, 0, 0.584], ["Ge", "4b", 0, 0.5, 0.2447]]}}, "values": {"volume_Å3_per_atom": 19.61, "density_g_per_cm3": 9.52, "formation_energy_eV_per_atom": -0.643, "band_gap_eV": 0.0, "magnetic_order": "ferromagnetic", "net_spin_moment_μB_per_formula_unit": 7.07, "largest_atomic_spin_moment_μB": 6.92}, "notes_on_the_results": {"notes": ["Relaxed EuIrGe₃: space group I4mm, 5 atoms in the primitive cell, 19.61 Å³ per atom, 9.52 g/cm³", "Neighbours: Eu has 12 Ge (4 at 3.25, 4 at 3.30 and 4 at 3.37 Å) and 5 Ir at 3.48 Å. Ir has 5 Ge (1 at 2.37 and 4 at 2.44 Å) and 5 Eu at 3.48 Å. Ge1 has 1 Ir at 2.37 Å, 4 Ge at 2.73 Å and 4 Eu at 3.25 Å. Ge2 has 2 Ir at 2.44 Å (130° apart), 2 Ge at 2.73 Å and 4 Eu (2 at 3.30 and 2 at 3.37 Å) [4 more Ge at 3.13 Å].", "Formation energy: −0.643 eV per atom, from distorted bcc Eu (space group Cmme, antiferromagnetic in the lowest state that our search found in r²SCAN0), fcc Ir (space group Fm-3m) and Ge (space group Fd-3m).", "Magnetism: undecided, since r²SCAN0 can't rank its best parallel and opposed orders. The results here are for the one that is ferromagnetic, with a net moment of 7.07 μB per formula unit (μ₀M = 0.840 T). The moments within atomic spheres, whose radii are about 0.4 of each atom's shortest bond and so grow with it, are Eu 6.92 μB. r²SCAN searched the magnetic orders from four collinear starts, and its best with opposed spins was then relaxed in r²SCAN0 too. In r²SCAN0 that lies 2.2 meV per Eu above parallel spins, give or take 100 on these k-meshes, which is too little to rank them. In r²SCAN itself, the best order with opposed spins lies 8.2 meV per Eu below parallel spins.", "r²SCAN had relaxed the crystal to 19.70 Å³ per atom.", "Band gap (r²SCAN0): none, so it is a metal."]}, "run_times": {"this_calculation": ["r²SCAN single point, 12 runs (spin-polarised): from 8 s (5 atoms, 5×5×5 k-mesh) to 43 s (10 atoms, 216 k-points, light settings) on 4 vCPUs, summing to 4.2 min.", "r²SCAN single point, 3 runs (10 atoms, spin-polarised): from 19 s (480 k-points) to 35 s (256 k-points, light settings) on 16 vCPUs, summing to 86 s.", "r²SCAN relaxation (5 atoms, 400 k-points, spin-polarised, 6 steps): 29 s on 4 vCPUs (AMD EPYC).", "r²SCAN0 single point, 4 runs (spin-polarised): from 74 s (5 atoms, 128 k-points) to 10 min (10 atoms, 64 k-points) on 16 vCPUs, summing to 19 min.", "PBEsol+U single point, 4 runs (spin-polarised): from 5 s to 8 s (both of those: 10 atoms, 16 k-points) on 4 vCPUs (Intel Xeon), summing to 24 s.", "PBEsol+U search for the lowest filling of the orbitals, 2 runs (spin-polarised, light settings): 10 s (5 atoms, 32 k-points) and 29 s (10 atoms, 16 k-points) on 4 vCPUs (Intel Xeon).", "r²SCAN0 relaxation, 2 runs (spin-polarised, 5 steps): 5.9 min (5 atoms, 128 k-points) and 19 min (10 atoms, 64 k-points) on 16 vCPUs.", "Together these used 13 vCPU-hours."]}}